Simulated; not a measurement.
{"formula": "KZr(HPO4)(PO4)", "space_group": "P2/c", "property": "point defect", "of": {"defect": "interstitial Zr"}, "method": {"name": "r²SCAN supercell at one k-point, searched from several starting structures in PBEsol, corrected for its size, and set against HSE06's band edges", "program": "VASP 6.6.1, with our DFT code for the band edges and the permittivity, and pydefect 0.10.1 for the correction"}, "notes": ["Charges from +4 to −2 were calculated, in a supercell of 104 atoms whose images lie 10.7 Å apart. There, at one mean-value k-point, away from Γ, VASP relaxed 19 defect structures with PBEsol, and then, with r²SCAN, the best at each charge that the defect held. A relaxation stops, often at its first step in the second functional, once it is predicted to gain under 4 meV more in the first or 8 meV in the second, and that gain is counted. One that runs out of steps may have up to 50 meV left. The size correction (after Kumagai and Oba) uses a static permittivity of 7.7 to 8.5 by axis.", "Each charge's spin was chosen at a k-point that splits degenerate levels, and in PBEsol unless another came close there, so a higher one may be the true one. Only its likeliest places were calculated, so a lower one may have been missed. Only the nearest neighbours are listed, so longer bonds may be left out.", "The remaining notes are on the crystal's structure and ground state.", "The gap in r²SCAN is typically 20 to 30% too narrow, by our tests."], "caution": "Some of these results are doubtful; see the notes after them.", "values": {"stable_charges": null, "transition_levels": null, "formation_energy_with_fermi_level_at_valence_band_top_eV": null, "formation_energy_with_fermi_level_in_mid_gap_eV": null}, "structure": {"cell": {"a": 9.278, "b": 5.382, "c": 16.589, "beta": 114.28}, "sites": [["K", "2e", 0, 0.0244, 0.25], ["K", "2f", 0.5, 0.9381, 0.25], ["Zr", "4g", 0.2527, 0.2256, 0.4982], ["H", "4g", 0.2528, 0.4634, 0.2425], ["P", "4g", 0.1627, 0.2733, 0.111], ["P", "4g", 0.3347, 0.2747, 0.8847], ["O", "4g", 0.0126, 0.2408, 0.4098], ["O", "4g", 0.1942, 0.4925, 0.5698], ["O", "4g", 0.2263, 0.0418, 0.0839], ["O", "4g", 0.254, 0.296, 0.7846], ["O", "4g", 0.2548, 0.2913, 0.2142], ["O", "4g", 0.2639, 0.0554, 0.9161], ["O", "4g", 0.3126, 0.4857, 0.4285], ["O", "4g", 0.4874, 0.2223, 0.5865]], "relaxed_in": "r²SCAN", "starting_structure": "a calculated one from the Materials Project"}, "ground_state": {"method": "r²SCAN", "program": "our DFT code", "energy_above_hull_meV_per_atom": 5, "magnetic_order": "none"}, "notes_on_the_results": {"notes": ["The band edges are HSE06's, by our DFT code, 6.2 eV apart. Aligned by the mean electrostatic potential, HSE06's valence-band top lies 0.81 eV below r²SCAN's, and its conduction-band bottom 0.36 eV above r²SCAN's, whose gap is 5.01 eV with the supercell's settings. Unless it is said below, a deep level stays put while those edges move, so its depth changes by that edge's shift.", "The defect's levels aren't settled, since at a charge of −2 a run didn't finish or didn't settle, and at a charge of +4 the whole cell rearranged. Started from the same rearrangement, the perfect supercell gains nothing that matters in PBEsol, so the rearrangement is the defect's own, and reaches too far for this cell.", "The study goes on without counting those runs of the defect, so none of the numbers below is settled. As the Fermi level rises through the gap, the defect's charge goes from +4 to +3, then +2, then +1, then −1, then −2. (+4/+3) lies 2.68 eV above the valence-band top and 3.49 eV below the conduction-band bottom. (+3/+2) lies 3.04 eV above the valence-band top and 3.14 eV below the conduction-band bottom. (+2/+1) lies 4.58 eV above the valence-band top and 1.60 eV below the conduction-band bottom. (+1/−1) isn't settled: at a charge of 0, a further electron may well be held like the one before it, but this method can't show by how much. Whatever that state's energy, the charges +1 and −1 cross 5.44 eV above the valence-band top and 0.74 eV below the conduction-band bottom, so the donor level is at least that deep. The charge of −1 may not be stable at all, since the state at a charge of 0 may lie lower. (−1/−2) lies 5.95 eV above the valence-band top and 0.23 eV below the conduction-band bottom.", "At a charge of +4, it has 8 O at 2.21 to 2.47 Å and 1 P at 2.62 Å. At a charge of +3, with one unpaired electron and 90% of the atoms' spin on one Zr, it has 7 O at 2.27 to 2.33 Å. At a charge of +2, it has 5 O at 1.89 to 2.29 Å, and one P atom has moved 1.5 Å off its site. At a charge of +1, with one unpaired electron and 89% of the atoms' spin on two Zr, it has 6 O at 1.96 to 2.31 Å, and one P atom has moved 1.5 Å off its site. At a charge of −1, with one unpaired electron and 55% of the atoms' spin on one Zr, it has 3 O at 2.01 to 2.32 Å, and one H atom has moved 1.7 Å towards it.", "Formation energy, not settled: 6.94 eV with the Fermi level in mid-gap (−4.96 eV at the valence-band top and 9.80 eV at the conduction-band bottom), under the conditions of growth that favour the defect most, with a chemical potential, counted from the element at 0 K, of −8.07 eV for Zr, in equilibrium with H₂ gas at 1000 K and 1 bar, solid KH₂PO₄ from the Materials Project and solid K₂Zr(PO₄)₂ from the Materials Project. Under the conditions that favour it least, it costs 2.37 eV more. Where the energy is below zero, the defect would form until it had moved the Fermi level. These energies put the crystal 5 meV per atom above its competing phases of other formulas, which is within the functional's error, so it is taken as level with them, which narrows the chemical potentials' range or fixes them.", "At a charge of +3 the defect can capture an electron from the conduction-band bottom, which frees 3.14 eV. Its luminescence isn't settled, since its levels aren't, so these numbers are only for information. The atoms then move, by 13.9 amu^½ Å in mass-weighted distance, and give 2.51 eV to phonons, so the emission peaks at 0.63 eV. Of that relaxation, 0.21 eV is the correction for the cell's size, mostly for the ions' polarisation beyond it. The motion and its forces are only those within the cell. By the forces that set off that motion, the phonons' mean energy is 32 meV, and so the Huang–Rhys factor is 79. That makes the band 0.66 eV wide at half its height in the cold, and 0.90 eV at 300 K. The two states' parabolas cross 0.04 eV up, which is the classical barrier to capture without light. Any error in HSE06's gap passes into these energies.", "At a charge of +4 and −2 at least one starting structure didn't settle, or rearranged the whole cell, and is left out. Where Zr has a partly filled d or f shell, its levels are less sure, since r²SCAN misplaces such a shell. That near the conduction-band bottom, and at so high a charge, (−1/−2) may not lie in the gap at all, given the error of the correction for the cell's size.", "These further numbers aren't settled. Another state at a charge of +4 isn't counted, since the whole cell rearranged. If it is counted, then by r²SCAN's own states, at +4, +3, +2, +1, 0, −1 and −2, (+4/+2) lies 2.88 eV below the conduction-band bottom, and (+1/0) lies 0.93 eV inside the conduction band. The formation energy in mid-gap is then 6.53 eV, under the conditions of growth that favour the defect most."], "on_the_method": {"known_error": "This sort of defect wasn't checked systematically, but donors' levels deeper than 0.1 eV were 0.4 eV from measured ones on average, and anion vacancies' 0.6 eV; formation energies were 0.5 eV off for Schottky and Frenkel pairs, nearly all in halides, and a like calculation of neutral oxygen vacancies was 0.8 eV off."}}, "run_times": {"this_property": ["Our DFT code, r²SCAN single point (52 atoms, 12 k-points): 11 s on 16 vCPUs (AMD EPYC).", "Our DFT code, HSE06 single point with band energies (52 atoms, 8 k-points, bands at 3 k-points): 2.7 min on 32 vCPUs (AMD EPYC).", "Our DFT code, r²SCAN single point with band energies (52 atoms, 30 k-points, bands at 4 k-points): 17 s on 16 vCPUs (AMD EPYC).", "Our DFT code, r²SCAN DFPT Γ-point phonons, permittivity and Born charges with their ground state (52 atoms, 12 k-points, further k-points of its own for the field's response): 2.7 min on 16 vCPUs (AMD EPYC).", "pydefect, finite-size charge corrections, 26 runs: 2 to 3 s each on 4 vCPUs, summing to 64 s.", "Its runs, timed or not, include those on the perfect crystal, and any on an element, but not those behind its hull of competing phases."]}}